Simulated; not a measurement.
{"formula": "Li2CdSnS4", "space_group": "Pmn2_1", "property": "point defect", "of": {"defect": "Ag on Cd's site"}, "method": {"name": "r²SCAN supercell at one k-point, searched from several starting structures in PBEsol, corrected for its size, and set against HSE06's band edges", "program": "VASP 6.6.1, with our DFT code for the band edges and the permittivity, and pydefect 0.10.1 for the correction", "known_error": "Twenty-four acceptors' levels were 0.26 eV from measured ones on average, and mostly too deep; formation energies were 0.5 eV off for Schottky and Frenkel pairs, nearly all in halides, and a like calculation of neutral oxygen vacancies was 0.8 eV off."}, "notes": ["Charges from +3 to −3 were calculated, in a supercell of 48 atoms whose images lie 9.6 Å apart. There, at one mean-value k-point, away from Γ, VASP relaxed 24 defect structures with PBEsol, and then, with r²SCAN, the best at each charge that the defect held. A relaxation stops, often at its first step in the second functional, once it is predicted to gain under 4 meV more in the first or 8 meV in the second, and that gain is counted. One that runs out of steps may have up to 50 meV left. The size correction (after Kumagai and Oba) uses a static permittivity of 6.5 to 8.2 by axis.", "The band edges are HSE06's, by our DFT code, 3.1 eV apart. Aligned by the mean electrostatic potential, HSE06's valence-band top lies 0.41 eV below r²SCAN's, and its conduction-band bottom 0.18 eV above r²SCAN's, whose gap is 2.48 eV with the supercell's settings. These values leave out spin–orbit coupling, which narrows the ground state's gap by 0.02 eV. Unless it is said below, a deep level stays put while those edges move, so its depth changes by that edge's shift.", "Only the nearest neighbours are listed, so longer bonds may be left out.", "The remaining notes are on the crystal's structure and ground state.", "The gap in r²SCAN is typically 20 to 30% too narrow, by our tests."], "caution": "Some of these results are doubtful; see the notes after them.", "structure": {"cell": {"a": 8, "b": 6.988, "c": 6.536}, "sites": [["Li", "4b", 0.2482, 0.1684, 0], ["Cd", "2a", 0, 0.3419, 0.5], ["Sn", "2a", 0, 0.6698, 0.9977], ["S", "2a", 0, 0.3424, 0.1089], ["S", "2a", 0, 0.6847, 0.63], ["S", "4b", 0.2408, 0.8375, 0.1257]], "relaxed_in": "r²SCAN", "starting_structure": "a measured one from the Crystallography Open Database"}, "values": {"stable_charges": null, "transition_levels": null, "formation_energy_with_fermi_level_at_valence_band_top_eV": null, "formation_energy_with_fermi_level_in_mid_gap_eV": null}, "ground_state": {"method": "r²SCAN", "program": "our DFT code", "energy_above_hull_meV_per_atom": 0, "magnetic_order": "none"}, "notes_on_the_results": {"notes": ["The defect's levels aren't settled, since at a charge of +3 the whole cell rearranged. Started from the same rearrangement, the perfect supercell gains nothing that matters in PBEsol, so the rearrangement is the defect's own, and reaches too far for this cell.", "The study goes on without counting those runs of the defect, so none of the numbers below is settled. As the Fermi level rises through the gap, the defect's charge goes from 0 to −1. (0/−1) lies 1.31 eV above the valence-band top and 1.75 eV below the conduction-band bottom: its hole traps itself on and around one Ag (one with 4 S neighbours). That comes from the closed shell's own orbital, counted from the band edge, which avoids the self-interaction that spreads such a carrier. This level moves with that edge, so HSE06's shift is no part of its depth.", "At a charge of −1, it has 4 S at 2.57 Å, where Cd had 4 S at 2.55 Å. At a charge of 0 the defect has the trapped hole. 44% of its orbital is on one Ag, with 41% in all on two S nearby. The Ag's 4 bonds to S, of 2.57 Å, shorten by between 0.00 and 0.13 Å.", "Formation energy, not settled: 0.40 eV with the Fermi level in mid-gap (0.62 eV at the valence-band top and −1.13 eV at the conduction-band bottom), under the conditions of growth that favour the defect most, with chemical potentials, counted from the elements at 0 K, of −0.17 eV for Ag and −1.75 eV for Cd, in equilibrium with solid Li₄CdSn₂S₇ from OQMD, solid AgS₂ (structure by analogy) and solid Ag₂S from the Materials Project. Where the energy is below zero, the defect would form until it had moved the Fermi level.", "At a charge of 0 the defect can capture an electron from the conduction-band bottom, which frees 1.75 eV. Its luminescence isn't settled, since its levels aren't, so these numbers are only for information. The atoms then move, by 2.5 amu^½ Å in mass-weighted distance, and give 0.39 eV to phonons, so the emission peaks at 1.36 eV. Of that relaxation, 0.14 eV is the correction for the cell's size, mostly for the ions' polarisation beyond it. The motion and its forces are only those within the cell. By the forces that set off that motion, the phonons' mean energy is 37 meV, and so the Huang–Rhys factor is 11. That makes the band 0.28 eV wide at half its height in the cold, and 0.36 eV at 300 K. The two states' parabolas cross 1.2 eV up, which is the classical barrier to capture without light. Any error in HSE06's gap passes into these energies.", "At a charge of +3 at least one starting structure didn't settle, or rearranged the whole cell, and is left out. Where Ag has a partly filled d or f shell, its levels are less sure, since r²SCAN misplaces such a shell.", "These further numbers aren't settled. A state at a charge of +3 isn't counted, since the whole cell rearranged. A state at a charge of +1 isn't counted, since this method can't put a further, loosely held hole on the same footing as the trapped first one. If they are counted, then by r²SCAN's own states, at +3, +2, +1, 0, −1, −2 and −3, without the trapped one, (+3/+1) lies 0.21 eV above the valence-band top, and (+1/0) lies 0.37 eV above the valence-band top."]}, "run_times": {"this_property": ["Our DFT code, r²SCAN single point (16 atoms, 36 k-points): 12 s on 4 vCPUs (Intel Xeon 6975P-C).", "Our DFT code, HSE06 single point (16 atoms, 36 k-points): 82 s on 16 vCPUs (AMD EPYC).", "Our DFT code, r²SCAN single point with band energies (16 atoms, 54 k-points, bands at 4 k-points): 20 s on 4 vCPUs (AMD EPYC).", "Our DFT code, r²SCAN DFPT Γ-point phonons, permittivity and Born charges with their ground state (16 atoms, 48 k-points, further k-points of its own for the field's response): 93 s on 16 vCPUs (Intel Xeon).", "pydefect, finite-size charge corrections, 37 runs: 2 to 3 s each on 4 vCPUs, summing to 82 s.", "Its runs, timed or not, include those on the perfect crystal, and any on an element, but not those behind its hull of competing phases."]}}